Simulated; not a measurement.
{"formula": "TlFeOsO6", "space_group": "P312", "property": "optical response and colour of a metal", "method": {"name": "r²SCAN+U (U = 2.5 eV on Fe)", "program": "dft", "known_error": "In our tests on 21 metals, its reflectance near 633 nm missed the measured one by 4 percentage points in the median, but by 19 to 28 in copper, TiN and AuAl₂, and in an earlier test by 38 in VN."}, "notes": ["The spectrum is that of independent particles, without local fields or spin–orbit coupling. The free electrons' damping isn't calculated, but taken as 0.1 eV. The transitions between bands are smeared by 0.1 eV, and their lifetimes, which would smooth peaks and dips, are left out.", "A reflectance is a flat surface's at normal incidence, and the colour is that of its mirror reflection in daylight. They and ε are means over polarisations. The film is free-standing and has that mean ε, and the sunlight is AM1.5G. The sphere is far smaller than the wavelength, and a value for a range is a mean over photon energy. The dip is the lowest clear local minimum from 390 to 750 nm, and its place is only rough.", "These are the figures of the magnetic order that is given, and can change much with that order. The plasma energy and colour can be far off if the moments are false.", "The lowest plasmon is taken as the first energy at which ε₁ rises through zero with an ε₂ under 2, or under 5 if that zero is sharp. The strongest peak of energy loss can lie far higher. Over 8 eV ε₁ often grazes zero, so the plasmon can be many eV wide, and another zero could have counted. Its energy hasn't been tested against measurement.", "The remaining notes are on the crystal's structure and ground state.", "The magnetic orders were compared without spin–orbit coupling, which is strong on Os, and can change which is lowest.", "r²SCAN+U can choose the wrong magnetic order, or give one to a crystal that really has none."], "caution": "The crystal's structure or ground state is in some doubt; see the notes after the results.", "values": {"unscreened_plasma_energy_of_free_electrons_eV": 1.65, "least_unscreened_plasma_energy_over_polarisations_eV": 1.53, "polarisation_of_plasmon_and_onset": "along c", "lowest_plasmon_eV": 10.4, "interband_onset_eV": null, "reflectance_percent": {"450 nm": 28, "550 nm": 30, "633 nm": 28, "650 nm": 29}, "permittivity_at_633_nm": {"ε1": 5.9, "ε2": 6.4}, "dip_in_reflectance": {"wavelength_nm": 480, "reflectance_percent": 24}, "interband_ε2": {"0.5 eV": 13, "0.75 eV": 9.7, "1 eV": 5.5, "1.25 eV": 3.3, "1.5 eV": 5.3, "2 eV": 6.4, "3 eV": 6.1, "5 eV": 3.8}, "colour_CIELAB": {"L*": 61, "a*": 2, "b*": 3, "C*": 3}, "sunlight_absorbed_by_an_opaque_piece_percent": 70, "daylight_through_a_10_nm_film_percent": 52, "width_of_hyperbolic_range_eV": 0.0, "absorption_of_a_small_sphere_in_water_um2_per_um3": {"400 to 700 nm": 14, "700 to 1350 nm": 6.4}, "mean_interband_ε2_from_800_to_2500_nm": 7.0}, "structure": {"cell": {"a": 5.178, "c": 4.699}, "sites": [["Tl", "1a", 0, 0, 0], ["Fe", "1d", "1/3", "2/3", 0.5], ["Os", "1f", "2/3", "1/3", 0.5], ["O", "6l", 0.3749, 0.0125, 0.7244]], "relaxed_in": "r²SCAN+U (U = 2.5 eV on Fe)", "starting_structure": "a calculated one from the Alexandria database"}, "ground_state": {"method": "r²SCAN+U", "program": "dft", "energy_above_hull_meV_per_atom": 92, "magnetic_order": "ferrimagnetic"}, "notes_on_the_results": {"notes": ["The free electrons' plasma energy is 1.65 eV (1.5 across c and 1.9 along c). The plasmon is given for light polarised along c, where the crystal conducts best. That polarisation's ε₁ first rises through zero at 0.84 eV, but with an ε₂ of 2.8 that is too damped to count as a plasmon. With such a loss a zero counts only if its width is under a fifth of its energy, and this one's width is 0.22 eV, which depends on the assumed damping. The lowest zero that is sharp, or has little loss, is the plasmon at 10.40 eV.", "Up to 8 eV, the mean ε₂ of the transitions between bands has local peaks of 7.8 at 2.2 eV and 7.3 at 3.3 eV. For light polarised along c, the ε₂ of the transitions between bands is already over 1 at 0.3 eV, the lowest energy that is looked at, so no onset is given. A clear window, in which it stays under 1 just above the plasmon, is looked for only where the plasmon lies under 5 eV.", "Between 0.5 and 5 eV, a small sphere of it in water absorbs with its most prominent peak at 0.76 eV, where its cross-section for each volume is 11 μm² per μm³ and ε is −2.5 + 3.3i for the polarisation that absorbs most. By 5 eV that cross-section has risen further, to 54. The sphere's plasmon needs ε₁ near −3.5 and a small ε₂.", "From 0.38 eV to 0.84 eV, ε₁ is negative for one polarisation and positive for another. But to count as hyperbolic it has to be larger in size than ε₂ in both, and no such range is 0.05 eV wide. Within that stretch it comes nearest at 0.48 eV, where ε is 6.8 + 17i across c and −19 + 9.2i along c.", "The remaining notes are on the crystal's structure and ground state.", "The crystal comes out as a metal with its U, which suits insulators: a U favours moments, and an order of charges or orbitals that would open a gap can be missed."]}, "run_times": {"this_property": ["r²SCAN+U single point with independent-particle optics (9 atoms, 1,100 k-points, 89 bands, k·p interpolation between the k-points, spin-polarised): 62 s on 16 vCPUs (Intel Xeon)."]}}